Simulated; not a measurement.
{"formula": "KBiS2", "space_group": "R-3m", "property": "spin–orbit splittings at the band edges", "method": {"name": "r²SCAN with spin–orbit coupling", "program": "dft", "known_error": "In our tests on 11 semiconductors with no atom heavier than tellurium, r²SCAN's split-off energies were typically 5% under the measured ones (in Carrier and Wei, arXiv:cond-mat/0403409), while its gaps are usually too narrow, and its spin splittings have had only one test against measurement (Sakano et al., arXiv:1205.3005)."}, "notes": ["The bands, and so the gap, were made self-consistent with spin–orbit coupling, with no atom moved.", "The crystal has an inversion, which with time reversal keeps every level twofold, so no band's spins are split.", "Coordinates of k are in the reciprocal axes of the conventional cell.", "The remaining notes are on the crystal's structure and ground state.", "Without spin–orbit coupling, the gap in r²SCAN+rVV10 of a compound of Pb, Bi or Po can be far wider than the real one, as it is in PbTe and Bi₂Te₃.", "With spin–orbit coupling a gap in r²SCAN+rVV10 is usually too narrow, so it needn't be nearer the real one than the gap without."], "caution": "The crystal's structure or ground state is in some doubt; see the notes after the results.", "values": {"r²SCAN_gap_without_the_coupling_eV": 1.81, "r²SCAN_gap_with_the_coupling_eV": 1.24, "valence_top_at": "near k = (0.1, 0.15, 0.4)", "conduction_bottom_at": "zone-boundary point k = (0, 0, 1.5)", "valence_spin_splitting_meV": 0, "valence_spin_splitting_coefficient_α_eV_Å": 0, "conduction_spin_splitting_meV": 0, "conduction_spin_splitting_coefficient_α_eV_Å": 0}, "measured": ["Measured: band gap 1.55 eV (powder, diffuse reflectance)."], "structure": {"cell": {"a": 4.105, "c": 22.032}, "sites": [["K", "3a", 0, 0, 0], ["Bi", "3b", 0, 0, 0.5], ["S", "6c", 0, 0, 0.2382]], "relaxed_in": "r²SCAN+rVV10", "starting_structure": "a measured one from the Crystallography Open Database"}, "ground_state": {"method": "r²SCAN+rVV10", "program": "dft", "energy_above_hull_meV_per_atom": 0, "magnetic_order": "none"}, "notes_on_the_results": {"notes": ["Without the coupling, neither edge is a threefold level that lies clear of the other bands, so no split-off energy is given.", "The remaining notes are on the crystal's structure and ground state.", "Learned potentials relaxed some other structures of this formula and put them higher, and DFT didn't calculate them, so one may still be lower."]}, "run_times": {"this_property": ["r²SCAN single point, 2 runs (4 atoms): 4 s (100 k-points) and 6 s (392 k-points) on 4 vCPUs (AMD EPYC).", "r²SCAN single point with band energies, 4 runs (4 atoms, 100 k-points): from 4 s (bands at 15 k-points) to 7 s (bands at 69 k-points) on 4 vCPUs (AMD EPYC), summing to 22 s.", "r²SCAN+SOC single point with band energies (4 atoms, 100 k-points, with a search for the band edges over many further k-points): 7 s on 16 vCPUs (AMD EPYC).", "Together these used 4.0 vCPU-minutes."]}}